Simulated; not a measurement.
{"material": "ZnS with Ca on 8.33% of the cation sites, stress-free", "series": ["Wurtzites with 4 Ca on cation sites, in a cell of 48 formula units, stress-free: the host changes", "ZnS with 4 X on cation sites, in a cell of 48 formula units, stress-free: the element X changes", "ZnS with n Ca on cation sites, in a cell of 48 formula units, stress-free: the number n changes"], "method": "Plane-wave PAW DFT in our DFT code, with static nuclei, in a neutral periodic cell of 48 formula units, Zn44Ca4S48. Structures were searched with the learned potential PET-MAD, which also proposed the steps, and relaxed on r²SCAN+rVV10's forces at the k-point (¼, ¼, ¼). Values in r²SCAN, PBEsol and LDA are each relaxed again in that functional, on its own lattice, and HSE06's are single points on the r²SCAN+rVV10 structures. Energies, gaps and charges are taken on four k-points that include Γ, after a search for lower electronic states, which also tries spin in the main method, and in the others if the gap is narrow. A gap is between the last filled and the first empty level there, a defect's included. The smooth cutoff is centred at 570 eV, or 510 eV in HSE06. The cell's size and c/a are free, and it keeps its hexagonal or cubic shape. The cations are in one fixed quasi-random arrangement. Coordinations are Hoppe's effective ones, with their weighted bond lengths. The layered structure is the wurtzite's own cell, relaxed with each column's mean buckling held at zero, so it needn't be a minimum. Rock salt and zinc blende have a quasi-random arrangement of their own. Two cells' levels are lined up by the mean electrostatic potential at their S atoms. There is no vibrational, surface or interface energy.", "known_errors": ["The checks against measurements give mean differences, for r²SCAN+rVV10 unless another method is named. Our marks were set beforehand. A value's is in brackets, and changes between compositions or stresses have to be within 50% of their size, with 80% going the right way.", "The lattice constant a, against AlScN and GaScN films: 0.8% off on 13 values (mark 1%); the changes are 31% off; 9 of 9 go the right way. This met our marks.", "The ratio c/a, against AlScN, AlBN, GaScN and ZnMgO films: 0.9% off on 20 values (mark 1.5%); the changes are 33% off; 12 of 12 go the right way. This met our marks.", "The HSE06 gap, against AlScN, AlBN, AlYN and ZnMgO films: 12% off on 13 values (mark 10%); the changes are 39% off; 7 of 8 go the right way. This missed our marks.", "The dopant's share past which rock salt is lower than wurtzite, against where it first appears in films: 33% off on 4 values (mark 25%). This missed our marks. It's 49% against 35 to 40% in AlScN, 37% against 58% in ZnMgO, and 19% against 30% in AlCrN.", "Other dopants weren't checked, nor the effects of vacancies or strain.", "VASP's r²SCAN+rVV10 differs by 1% on 7 energies (of 339 meV per formula unit on average).", "In undoped crystals, on 33 energies (of 350 meV per formula unit on average), the differences from the RPA are 3% for r²SCAN+rVV10, 5% for r²SCAN, 9% for PBEsol, 6% for LDA and 4% for HSE06.", "A doped cell's stress-free phases are searched twice, the second time harder. So a lower form may remain.", "Another quasi-random arrangement of the dopants changed 36 energies between phases by 5% on average, and 27 meV per formula unit at most."], "energy_over_the_wurtzite_phase_meV_per_formula_unit": {"layered hexagonal (held flat)": {"r²SCAN+rVV10": 288.7, "r²SCAN": 288.5, "PBEsol": 280.7, "LDA": 294.8, "HSE06": 281.2, "methods_agree_on_the_sign": "yes"}, "zinc blende": {"r²SCAN+rVV10": -1.2, "r²SCAN": -0.7, "PBEsol": -1.5, "LDA": -2.7, "HSE06": 1.1, "methods_agree_on_the_sign": "too close to tell"}}, "lowest_of_these": {"r²SCAN+rVV10": "zinc blende or wurtzite (within 2 meV)", "r²SCAN": "zinc blende or wurtzite (within 2 meV)", "PBEsol": "zinc blende or wurtzite (within 2 meV)", "LDA": "zinc blende", "HSE06": "wurtzite or zinc blende (within 2 meV)"}, "changes": {"from": "ZnS, stress-free", "the layered hexagonal (held flat) phase's energy over the wurtzite phase's, in meV per formula unit": {"r²SCAN+rVV10": -61.0, "r²SCAN": -60.4, "PBEsol": -60.5, "LDA": -66.8, "HSE06": -53.9, "methods_agree_on_the_sign": "yes"}, "the zinc blende phase's energy over the wurtzite phase's, in meV per formula unit": {"r²SCAN+rVV10": 4.6, "r²SCAN": 4.6, "PBEsol": 4.1, "LDA": 4.2, "HSE06": 4.3, "methods_agree_on_the_sign": "yes"}, "the wurtzite phase's gap, in eV": {"r²SCAN+rVV10": -0.01, "r²SCAN": 0.0, "PBEsol": 0.02, "LDA": 0.01, "HSE06": -0.02, "methods_agree_on_the_sign": "too close to tell"}, "the wurtzite phase's last filled and first empty levels, in eV": {"HSE06": [-0.23, -0.24]}}, "phases": {"wurtzite": {"search": "PET-MAD relaxed 51 starts, of which 51 kept this phase, and r²SCAN+rVV10 refined 2.", "r²SCAN+rVV10": {"a_A": 3.856, "c_A": 6.249, "c_over_a": 1.621, "mean_u": 0.3775, "least_and_most_buckling_of_a_column_A": [0.57, 0.82], "volume_per_cation_site_A3": 40.23, "by_element": {"Zn": {"coordination": 4.0, "bond_A": 2.334, "bader_charge_e": 0.97}, "Ca": {"coordination": 4.1, "bond_A": 2.646, "bader_charge_e": 1.5}, "S": {"coordination": 3.9, "bond_A": 2.344, "bader_charge_e": -1.01}}}, "r²SCAN": {"a_A": 3.871, "c_A": 6.277}, "PBEsol": {"a_A": 3.844, "c_A": 6.236}, "LDA": {"a_A": 3.8, "c_A": 6.166}, "gap_eV": {"r²SCAN+rVV10": 2.77, "r²SCAN": 2.78, "PBEsol": 2.18, "LDA": 2.2, "HSE06": 3.48}}, "layered hexagonal (held flat)": {"r²SCAN+rVV10": {"a_A": 3.998, "c_A": 5.808, "c_over_a": 1.453, "mean_u": 0.5, "least_and_most_buckling_of_a_column_A": [0.0, 0.0], "volume_per_cation_site_A3": 40.2, "by_element": {"Zn": {"coordination": 3.4, "bond_A": 2.317, "bader_charge_e": 1.0}, "Ca": {"coordination": 4.8, "bond_A": 2.683, "bader_charge_e": 1.49}, "S": {"coordination": 3.5, "bond_A": 2.335, "bader_charge_e": -1.04}}}, "r²SCAN": {"a_A": 3.992, "c_A": 5.97}, "PBEsol": {"a_A": 4.003, "c_A": 5.685}, "LDA": {"a_A": 3.964, "c_A": 5.594}, "gap_eV": {"r²SCAN+rVV10": 1.97, "r²SCAN": 2.1, "PBEsol": 1.36, "LDA": 1.26, "HSE06": 2.68}, "last_filled_and_first_empty_levels'_shifts_from_the_wurtzite_phase_eV": {"HSE06": [0.23, -0.57]}}, "rock salt": {"search": "PET-MAD relaxed 27 starts, of which 0 kept this phase, and r²SCAN+rVV10 refined 2.", "not_found": "In r²SCAN+rVV10 it distorted past our own limit of 0.40 Å rms. It ended 0.84 Å rms from that lattice's sites. That end lies at +365.4 meV per formula unit from the wurtzite phase."}, "zinc blende": {"search": "PET-MAD relaxed 51 starts, of which 51 kept this phase, and r²SCAN+rVV10 refined 2.", "r²SCAN+rVV10": {"a_A": 5.438, "volume_per_cation_site_A3": 40.19, "by_element": {"Zn": {"coordination": 4.0, "bond_A": 2.333, "bader_charge_e": 0.96}, "Ca": {"coordination": 4.0, "bond_A": 2.642, "bader_charge_e": 1.5}, "S": {"coordination": 3.9, "bond_A": 2.344, "bader_charge_e": -1.01}}}, "r²SCAN": {"a_A": 5.459}, "PBEsol": {"a_A": 5.423}, "LDA": {"a_A": 5.361}, "gap_eV": {"r²SCAN+rVV10": 2.71, "r²SCAN": 2.71, "PBEsol": 2.11, "LDA": 2.14, "HSE06": 3.42}, "last_filled_and_first_empty_levels'_shifts_from_the_wurtzite_phase_eV": {"HSE06": [0.0, -0.06]}}}, "r²SCAN+rVV10_structure_of_the_wurtzite_phase": {"cell_A": [[11.568, 0.0, 0.0], [0.0, 13.357, 0.0], [0.0, 0.0, 12.497]], "fractional_positions": {"Zn": "0.9992 0.0019 0.0002; 0.1653 0.2505 0.9978; 0.0030 0.1679 0.2526; 0.1581 0.4149 0.2470; 0.9928 0.0004 0.5028; 0.1597 0.2498 0.5050; 0.9999 0.1685 0.7502; 0.1642 0.4191 0.7532; 0.9987 0.5000 0.9996; 0.1649 0.7488 0.9990; 0.0025 0.6663 0.2527; 0.1600 0.9140 0.2458; 0.9920 0.4991 0.5042; 0.1572 0.7522 0.5036; 0.9998 0.6647 0.7502; 0.1614 0.9161 0.7566; 0.3324 0.0002 0.0042; 0.5005 0.2485 0.0029; 0.3290 0.1711 0.2470; 0.5055 0.4064 0.2531; 0.5079 0.2420 0.4979; 0.3290 0.1589 0.7545; 0.3312 0.5016 0.0113; 0.4962 0.7527 0.9922; 0.3288 0.6764 0.2500; 0.5021 0.9215 0.2462; 0.5079 0.7533 0.5092; 0.3271 0.6700 0.7513; 0.5005 0.9176 0.7538; 0.6688 0.0014 0.9996; 0.8345 0.2489 0.0014; 0.6702 0.1645 0.2500; 0.8379 0.4104 0.2514; 0.6767 0.9993 0.5023; 0.8346 0.2491 0.5010; 0.6711 0.1592 0.7513; 0.8380 0.4142 0.7530; 0.6676 0.4960 0.9993; 0.8385 0.7531 0.9970; 0.8388 0.9232 0.2514; 0.6791 0.5000 0.5057; 0.8353 0.7502 0.5049; 0.6716 0.6720 0.7547; 0.8372 0.9181 0.7512", "Ca": "0.3341 0.9991 0.4868; 0.4940 0.4125 0.7395; 0.3291 0.5049 0.4638; 0.6664 0.6695 0.2414", "S": "0.0015 0.0057 0.1862; 0.1644 0.2517 0.1840; 0.9984 0.1637 0.4399; 0.1375 0.4058 0.4306; 0.0005 0.0027 0.6897; 0.1679 0.2509 0.6919; 0.9999 0.1673 0.9371; 0.1674 0.4182 0.9418; 0.9966 0.5019 0.1864; 0.1632 0.7489 0.1852; 0.9974 0.6627 0.4400; 0.1411 0.9097 0.4302; 0.9989 0.4989 0.6902; 0.1616 0.7533 0.6901; 0.0002 0.6651 0.9366; 0.1654 0.9165 0.9435; 0.3295 0.0024 0.1946; 0.5010 0.2432 0.1892; 0.3308 0.1905 0.4308; 0.5255 0.4064 0.4407; 0.3291 0.9937 0.7005; 0.4999 0.2220 0.6818; 0.3328 0.1666 0.9416; 0.4953 0.4167 0.9533; 0.3342 0.5010 0.2048; 0.4796 0.7629 0.1757; 0.3339 0.7001 0.4338; 0.5272 0.9094 0.4302; 0.3102 0.5127 0.6784; 0.4998 0.7501 0.6958; 0.3308 0.6649 0.9389; 0.5006 0.9205 0.9402; 0.6703 0.0003 0.1861; 0.8366 0.2461 0.1885; 0.6734 0.1619 0.4368; 0.8343 0.4129 0.4378; 0.6696 0.9947 0.6890; 0.8325 0.2491 0.6887; 0.6675 0.1676 0.9385; 0.8346 0.4145 0.9390; 0.6697 0.4797 0.1840; 0.8554 0.7631 0.1815; 0.6692 0.6650 0.4538; 0.8352 0.9136 0.4381; 0.6856 0.5091 0.6904; 0.8373 0.7531 0.6920; 0.6679 0.6670 0.9445; 0.8343 0.9190 0.9373"}}, "run_times": ["one phase's search with PET-MAD, and its r²SCAN+rVV10 relaxations in our DFT code, 6 runs (96 atoms): 90 to 802 s each on 8 vCPUs (AMD EPYC 9755, Intel Xeon).", "one route's r²SCAN+rVV10 relaxations and elastic bands in our DFT code, with starts and steps from PET-MAD (96 atoms): 1,157 s on 8 vCPUs (AMD EPYC 9755).", "r²SCAN+rVV10 single points in our DFT code, with a search for lower electronic states and Bader charges (96 atoms): 932 s on 8 vCPUs (AMD EPYC 9755).", "the phases, bands and saddle relaxed again in r²SCAN, in our DFT code, with steps from PET-MAD (96 atoms): 1,684 s on 8 vCPUs (AMD EPYC 9755).", "r²SCAN single points in our DFT code, with a search for lower electronic states (96 atoms): 252 s on 8 vCPUs (AMD EPYC 9755).", "the phases, bands and saddle relaxed again in PBEsol, in our DFT code, with steps from PET-MAD (96 atoms): 892 s on 8 vCPUs (AMD EPYC 9755).", "PBEsol single points in our DFT code, with a search for lower electronic states (96 atoms): 101 s on 8 vCPUs (AMD EPYC 9755).", "the phases, bands and saddle relaxed again in LDA, in our DFT code, with steps from PET-MAD (96 atoms): 968 s on 8 vCPUs (AMD EPYC 9755).", "LDA single points in our DFT code, with a search for lower electronic states (96 atoms): 123 s on 8 vCPUs (AMD EPYC 9755).", "HSE06 single points in our DFT code, with a search for lower electronic states (96 atoms): 45 s on one H100."]}